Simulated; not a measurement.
{"formula": "MgS", "space_group": "Fm-3m", "property": "the formation energy and the cohesive energy", "method": {"name": "the RPA on formation and cohesion, starting from the crystal as relaxed in r²SCAN", "program": "VASP 6.6.1", "as_run": ["VASP calculated the energy by the RPA, with exact exchange, on r²SCAN's orbitals, for the structure that r²SCAN relaxed, and moved no atom."], "by_quantity": ["formation energy, cohesive energy: RPA"], "in_general": "Exact exchange plus correlation in the random-phase approximation (RPA), on r²SCAN's orbitals, for the relaxed crystal, its elements and most free atoms, without vibrations. It takes metals and magnets. In our tests it missed 41 measured formation enthalpies by 0.05 eV per atom on average, and r²SCAN by 0.07. Twelve light insulators' cohesive energies were 0.1 to 0.4 eV per atom below the measurements in Goldzak et al. (2022). VASP gives the exchange and correlation energies. In a second check, our DFT code repeats them for the crystal and most elements, but no free atom. Our own scripts combine and extrapolate runs with several cutoffs, k-meshes, boxes and frozen cores.", "caveats": ["The error is judged from the changes with the k-mesh and from tests against a second program. The cohesive energy's error also has an allowance for the free atoms, which is largest, and partly a guess, for an open d shell. Both errors leave out the RPA's own error.", "The RPA's orbitals, r²SCAN's and not PBEsol's, were chosen here partly because they matched measured energies and volumes slightly better, in tests that may have included this crystal."]}, "notes": ["VASP calculated the energy by the RPA, with exact exchange, on r²SCAN's orbitals, for the structure that r²SCAN relaxed, and moved no atom.", "The error is judged from the changes with the k-mesh and from tests against a second program. The cohesive energy's error also has an allowance for the free atoms, which is largest, and partly a guess, for an open d shell. Both errors leave out the RPA's own error. Between two forms of one formula the elements cancel, which usually leaves an error of 0.01 to 0.025 eV per atom. The calculations went as far as 125 k-points for MgS."], "structure": {"cell": {"a": 5.204}, "sites": [["Mg", "4a", 0, 0, 0], ["S", "4b", 0.5, 0.5, 0.5]], "relaxed_in": "r²SCAN", "starting_structure": "a measured one from the Crystallography Open Database"}, "values": {"formation_energy_by_the_RPA_in_eV_per_atom": -1.76, "cohesive_energy_by_the_RPA_in_eV_per_atom": 3.81}, "notes_on_the_results": {"notes": ["Formation energy by the RPA: −1.76 ± 0.03 eV per atom, from hcp Mg (space group P6_3/mmc) and orthorhombic S₈ (space group Fddd), whose energies were found beforehand. That form of S is over our size limit for this set-up of the RPA, so its energy is taken as that of rhombohedral S₆ (space group R-3), less the 40 meV per atom by which r²SCAN+rVV10 puts that above it. Solid Mg and S are as r²SCAN+rVV10 relaxed them.", "r²SCAN itself gives a formation energy of −1.677 eV per atom.", "Cohesive energy by the RPA: 3.81 ± 0.05 eV per atom, from free atoms, without zero-point motion. For comparison, it gives 1.37 for hcp Mg and 2.73 for orthorhombic S₈, in eV per atom.", "r²SCAN itself gives a cohesive energy of 4.01 eV per atom. On the same structure as the RPA, exact exchange alone gives 2.7 eV per atom."], "on_the_method": {"uncertainty_of_the_calculation": {"formation energy": "0.03 eV per atom", "cohesive energy": "0.05 eV per atom"}}}, "run_times": {"this_calculation": ["Choice of k-meshes: 2 s on 4 vCPUs (AMD EPYC).", "VASP, r²SCAN ground state, 4 runs (2 atoms): from 7 s (5×5×5 k-mesh) to 16 s (4×4×4 k-mesh) on 16 vCPUs, summing to 44 s.", "VASP, RPA@r²SCAN total energy with its ground state (2 atoms, 4×4×4 k-mesh, 540 eV cutoff, all bands, 360 eV response cutoff): 4.0 min on 16 vCPUs (Intel Xeon).", "VASP, RPA@r²SCAN total energy at reduced cutoffs with its ground state, 2 runs (2 atoms, 400 eV cutoff, bands to 220 eV, 150 eV response cutoff): 31 s (5×5×5 k-mesh) and 36 s (4×4×4 k-mesh) on 16 vCPUs (AMD EPYC).", "Together these used 94 vCPU-minutes."]}}